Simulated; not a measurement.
{"formula": "Ti2Ag", "space_group": "I4/mmm", "property": "plasma frequency and Fermi velocity", "method": {"name": "r²SCAN", "program": "The DFT code and BoltzTraP2 26.3.1", "known_error": "In our tests on 28 metals, its plasma frequencies missed the measured ones by 13% in the median and were mostly too high, most of all in the magnets Fe and FeSn, at 1.7 and 2.6 times the measured."}, "notes": ["BoltzTraP2 interpolated the bands from 351 irreducible k-points. The sums over the Fermi surface are at 300 K, without spin–orbit coupling. The plasma frequency is Drude's, unscreened. All electrons are taken to have one mean free path λ, which isn't calculated. Correlations that make electrons heavier are left out."], "values": {"plasma_frequency_eV": 3.97, "rms_fermi_velocity_1e5_m_per_s": 4.43, "resistivity_times_mean_free_path_1e-16_ohm_m2": 14.7, "lowest_plasma_frequency_eV": 3.69, "highest_plasma_frequency_eV": 4.49, "resistivity_times_mean_free_path_along_best_axis_1e-16_ohm_m2": 10.8, "resistivity_times_mean_free_path_along_worst_axis_1e-16_ohm_m2": 17.9}, "structure": {"cell": {"a": 2.936, "c": 11.888}, "sites": [["Ti", "4e", 0, 0, 0.3284], ["Ag", "2a", 0, 0, 0]], "relaxed_in": "r²SCAN", "starting_structure": "a calculated one from the Materials Project"}, "ground_state": {"method": "r²SCAN", "program": "dft", "energy_above_hull_meV_per_atom": 0, "magnetic_order": "none"}, "notes_on_the_results": {"notes": ["The plasma frequency is 3.69 eV in the ab plane and 4.49 along c, with a root mean square of 3.97.", "The resistivity times λ is 17.9 × 10⁻¹⁶ Ω m² in the ab plane and 10.8 along c, with a harmonic mean of 14.7."]}, "run_times": {"this_property": ["r²SCAN single point with band energies, 3 runs (3 atoms, 1,125 k-points): from 5 s (bands at 157 k-points) to 7 s (bands at 351 k-points) on 4 vCPUs (AMD EPYC), summing to 18 s.", "BoltzTraP2, band interpolation and Boltzmann transport, 2 runs (3 atoms, 3 bands): 5 s (157 irreducible k-points) and 6 s (351 irreducible k-points) on 4 vCPUs (AMD EPYC).", "Together these used 1.9 vCPU-minutes."]}}